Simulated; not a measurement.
{"material": "amorphous SiO₂/largely crystalline HfO₂ with an oxide layer of 75% Be and 25% Ca", "family": "dipole layers between amorphous silica and largely crystalline hafnia", "design": {"dopant": "Be", "codopant": "Ca", "share": 25}, "added_cations_1e14_per_cm2": {"Be": 5.44, "Ca": 1.81}, "method": "Learned potentials made this structure. NEP89 quenched the two films, and PET-MAD relaxed them, and then, with every mass set to 25 u, melted the middle of the stack at 5000 K, held it at 3200 K for 4.5 ps, cooled it to 1400 K in 9 ps and then to 100 K, and relaxed it. r²SCAN at 500 eV (PAW, Γ point, dipole correction) then relaxed it for up to 12 steps, towards 0.12 eV/Å. Atoms tagged 0 stayed where the potentials put them, and those tagged 2 moved as one body. The undoped stacks' and crystalline oxides' values were calculated beforehand in the DFT code, with the same PAW files. A threshold shift is the vacuum step of a blank, which is the same stack with a layer of HfO₂, less this stack's.", "check_against_measurements": "This method missed its check: for six elements, differences between mean shifts were 0.32 V off, where 0.25 was allowed and predicting no change gives 0.44. That supports a large change's direction, and not its size. The other quantities are unchecked. No measured shift was compared for Be. No measured shift was compared for Ca.", "limits": "There is no silicon channel, gate metal or fixed charge, and the layer was put at the interface by hand. The potentials have no explicit long-range electrostatics. PET-MAD's energies favour large dipoles more than r²SCAN's do, so it probably exaggerates differences between layers. The slab's free faces can set its gap. The melt's height is fixed by an assumed volume for each oxide, which the added thickness mostly repeats.", "note": "This is one small glass. Its step scatters from glass to glass by 0.6 to 1.2 V, depending on the layer, so only the mean of many is a prediction. A state's shares are as the DFT code divides it among the atoms, and another division would give other shares.", "zero_of_the_shifts": "The blank only adds HfO₂ to HfO₂, which should shift nothing, yet its vacuum step lies 0.26 ± 0.05 V from that of the stack with no layer, for an unknown cause. So the zero of these shifts is unsure by about that much, and those from the blank were mostly more negative than the measured ones. This layer's mean shift is negative from the blank and positive from the stack with no layer, so the calculation doesn't show which way it moves a threshold.", "threshold_shift_of_all_cells_V": {"mean": -0.222, "standard_error": 0.069, "cells": 128, "mean_from_the_stack_with_no_layer": 0.042}, "r2SCAN": {"vacuum_step_hafnia_less_silica_eV": -1.198, "slab_gap_eV": 4.107, "highest_filled_state_shares": {"Si": 0.0, "O": 0.95, "Hf": 0.05, "Be": 0.0, "Ca": 0.0}, "lowest_empty_state_shares": {"Si": 0.01, "O": 0.47, "Hf": 0.52, "Be": 0.01, "Ca": 0.0}, "threshold_shift_V": -0.734, "largest_force_left_eV_per_angstrom": 0.065, "dopants": {"Be": {"effective_coordination_number": 3.41, "oxygen_bond_angstrom": 1.592, "share_of_its_oxygens_on_Si": 0.21, "share_of_its_oxygens_on_Hf": 0.79}, "Ca": {"effective_coordination_number": 5.14, "oxygen_bond_angstrom": 2.312, "share_of_its_oxygens_on_Si": 0.45, "share_of_its_oxygens_on_Hf": 0.73}}, "Si_O_Si_bridges": 44, "oxygens_on_one_Si": 8, "O_O_bonds": 0}, "structure_from_the_learned_potentials": {"cell_angstrom": [10.5, 10.5, 28.0], "elements": "Si O O O O Si Si O O O Si O Si O O Si Si O Si Si O O O O O O O Si O O Si O O O O O O O Si O Si Si O O Si O Si O O O O Si O O O O Si O O O Si O O Si O O Si O O Si Si Si O Hf Hf O O O O O O O O Hf O Hf O O O O O Hf O Hf O Hf O O O O O Hf Hf O O Hf Hf O O O O O Hf Hf O O O O Hf Hf O O O O Hf Hf O O O O Hf Hf O O Hf Hf O Hf Hf O O O Hf O Be O O O O Be O Ca O Be Be Be O Ca Be O", "tags": "0000010110110111001010101011001011000011011001010110110111100001101001002212221211111122212121211221211122121112221111221221121112222221122122111111111111111111", "positions_angstrom": [[2.89, 8.423, 5.923], [7.888, 6.806, 6.271], [8.286, 2.009, 7.249], [9.665, 8.575, 5.775], [4.387, 8.602, 5.347], [7.586, 1.918, 13.307], [6.776, 9.222, 8.804], [4.117, 3.453, 9.939], [1.23, 1.501, 13.652], [8.072, 8.752, 7.94], [10.401, 0.844, 12.985], [0.006, 5.966, 10.54], [1.938, 3.24, 6.99], [7.099, 10.332, 9.892], [6.545, 5.495, 13.435], [9.347, 5.012, 9.948], [1.843, 8.073, 8.464], [3.144, 2.26, 6.51], [6.996, 7.099, 13.58], [1.388, 6.0, 6.464], [6.122, 2.048, 10.586], [4.971, 0.527, 5.757], [8.605, 6.976, 13.818], [1.742, 9.541, 5.565], [7.05, 3.275, 12.559], [8.966, 5.626, 8.459], [8.207, 5.104, 11.122], [6.863, 4.766, 11.95], [0.643, 9.047, 7.922], [0.4, 2.81, 6.685], [0.115, 1.979, 10.188], [2.182, 4.626, 6.227], [4.138, 7.507, 11.293], [6.894, 1.92, 14.76], [7.006, 9.18, 5.512], [5.868, 2.868, 6.202], [1.496, 6.551, 7.996], [10.315, 5.756, 6.167], [2.65, 8.101, 11.532], [6.217, 7.877, 9.613], [8.16, 8.385, 6.346], [6.276, 0.528, 11.11], [7.214, 0.622, 12.434], [10.125, 0.452, 6.295], [8.85, 5.644, 6.836], [1.696, 2.147, 10.584], [0.329, 9.528, 6.385], [2.047, 8.325, 10.03], [4.987, 1.571, 8.261], [9.851, 3.444, 10.044], [1.736, 6.978, 12.264], [9.874, 1.693, 7.267], [10.129, 0.984, 11.379], [4.896, 10.358, 11.469], [2.157, 7.042, 5.487], [6.649, 7.737, 12.142], [5.667, 7.183, 10.953], [2.105, 4.617, 11.164], [8.91, 6.168, 18.361], [5.635, 9.435, 7.677], [4.702, 1.822, 6.668], [6.578, 3.609, 8.563], [3.113, 8.473, 7.54], [0.984, 5.632, 11.799], [8.631, 4.48, 14.68], [1.97, 3.516, 8.574], [2.51, 3.47, 10.093], [10.328, 1.296, 8.751], [8.047, 4.34, 6.371], [5.424, 2.718, 9.327], [7.188, 3.207, 7.093], [5.518, 9.542, 6.064], [3.622, 2.247, 20.825], [0.121, 0.776, 22.218], [1.893, 7.512, 17.249], [7.117, 2.246, 20.83], [5.366, 4.734, 22.595], [5.372, 7.175, 22.646], [3.62, 3.024, 17.461], [5.373, 9.983, 22.591], [10.456, 9.905, 13.704], [5.381, 0.79, 18.63], [8.884, 8.968, 19.11], [5.05, 1.115, 15.568], [3.256, 0.617, 16.506], [0.093, 4.914, 18.408], [0.118, 4.774, 20.638], [0.116, 7.498, 20.833], [0.126, 10.026, 20.634], [10.394, 8.311, 17.337], [1.874, 9.981, 22.589], [5.796, 7.902, 16.675], [3.619, 4.775, 20.639], [3.462, 4.697, 18.55], [0.119, 2.249, 20.832], [7.268, 4.822, 18.492], [0.696, 5.779, 16.484], [3.619, 7.496, 20.835], [8.867, 4.734, 22.594], [7.655, 8.361, 17.18], [7.124, 7.494, 20.827], [1.93, 10.339, 14.818], [6.819, 4.137, 15.438], [1.887, 8.828, 18.867], [1.873, 1.922, 22.641], [3.622, 0.776, 22.216], [3.788, 10.082, 18.453], [8.865, 7.178, 22.653], [10.397, 3.098, 17.187], [7.55, 3.329, 17.089], [8.898, 3.618, 19.052], [3.625, 10.02, 20.634], [7.12, 6.028, 22.222], [8.868, 3.364, 21.12], [5.398, 4.249, 18.99], [5.943, 10.056, 16.464], [3.323, 5.512, 16.623], [6.112, 7.753, 14.732], [7.118, 0.778, 22.221], [8.869, 8.614, 21.118], [3.802, 8.338, 17.143], [1.867, 4.73, 22.594], [8.873, 9.987, 22.586], [5.515, 8.728, 18.919], [1.778, 2.118, 17.35], [1.869, 8.612, 21.118], [6.419, 5.746, 16.756], [4.933, 3.264, 15.326], [1.742, 3.566, 18.964], [5.367, 1.927, 22.648], [5.368, 3.366, 21.12], [5.372, 8.612, 21.119], [1.863, 7.173, 22.647], [7.12, 10.024, 20.637], [0.115, 6.026, 22.223], [7.079, 10.166, 18.444], [8.819, 0.9, 18.135], [1.87, 3.364, 21.118], [3.616, 6.026, 22.225], [0.722, 0.463, 16.433], [8.867, 1.927, 22.647], [7.12, 4.772, 20.639], [0.103, 10.093, 18.419], [1.863, 0.791, 18.795], [9.272, 5.534, 13.766], [9.19, 1.844, 13.56], [4.008, 0.346, 14.082], [2.671, 9.383, 12.522], [0.124, 5.102, 13.083], [3.944, 10.247, 12.619], [1.829, 6.075, 18.749], [9.917, 8.29, 15.108], [1.697, 8.466, 15.378], [8.941, 2.511, 17.804], [8.93, 7.781, 18.006], [3.651, 3.753, 16.035], [2.122, 3.583, 15.565], [0.065, 3.303, 14.742], [1.946, 5.032, 16.036], [5.753, 5.514, 11.011]]}, "structure_after_r2SCAN": {"cell_angstrom": [10.5, 10.5, 28.0], "elements": "Si O O O O Si Si O O O Si O Si O O Si Si O Si Si O O O O O O O Si O O Si O O O O O O O Si O Si Si O O Si O Si O O O O Si O O O O Si O O O Si O O Si O O Si O O Si Si Si O Hf Hf O O O O O O O O Hf O Hf O O O O O Hf O Hf O Hf O O O O O Hf Hf O O Hf Hf O O O O O Hf Hf O O O O Hf Hf O O O O Hf Hf O O O O Hf Hf O O Hf Hf O Hf Hf O O O Hf O Be O O O O Be O Ca O Be Be Be O Ca Be O", "tags": "0000010110110111001010101011001011000011011001010110110111100001101001002212221211111122212121211221211122121112221111221221121112222221122122111111111111111111", "positions_angstrom": [[2.89, 8.423, 5.923], [7.888, 6.806, 6.271], [8.286, 2.009, 7.249], [9.665, 8.575, 5.775], [4.387, 8.602, 5.347], [7.754, 2.091, 13.242], [6.776, 9.222, 8.804], [4.159, 3.455, 9.935], [1.39, 1.726, 13.452], [8.072, 8.752, 7.94], [10.538, 1.002, 12.908], [0.117, 6.043, 10.447], [1.938, 3.24, 6.99], [7.201, 10.319, 9.878], [6.732, 5.71, 13.38], [9.43, 5.076, 9.931], [1.843, 8.073, 8.464], [3.144, 2.26, 6.51], [7.245, 7.313, 13.421], [1.388, 6.0, 6.464], [6.183, 2.049, 10.568], [4.971, 0.527, 5.757], [8.849, 7.139, 13.603], [1.742, 9.541, 5.565], [7.126, 3.408, 12.493], [8.966, 5.626, 8.459], [8.321, 5.244, 11.118], [6.966, 4.904, 11.921], [0.643, 9.047, 7.922], [0.4, 2.81, 6.685], [0.152, 2.03, 10.154], [2.182, 4.626, 6.227], [4.213, 7.567, 11.357], [7.147, 2.15, 14.726], [7.006, 9.18, 5.512], [5.868, 2.868, 6.202], [1.496, 6.551, 7.996], [10.315, 5.756, 6.167], [2.746, 8.232, 11.511], [6.17, 7.876, 9.531], [8.16, 8.385, 6.346], [6.429, 0.552, 11.106], [7.365, 0.758, 12.424], [10.125, 0.452, 6.295], [8.85, 5.644, 6.836], [1.718, 2.234, 10.598], [0.329, 9.528, 6.385], [2.13, 8.371, 10.006], [4.987, 1.571, 8.261], [9.892, 3.498, 10.032], [1.793, 7.127, 12.237], [9.874, 1.693, 7.267], [10.179, 1.009, 11.32], [5.086, 10.318, 11.461], [2.157, 7.042, 5.487], [6.824, 7.844, 11.966], [5.717, 7.243, 10.922], [2.242, 4.752, 11.079], [9.268, 6.61, 18.12], [5.635, 9.435, 7.677], [4.702, 1.822, 6.668], [6.578, 3.609, 8.563], [3.113, 8.473, 7.54], [1.118, 5.76, 11.697], [8.834, 4.652, 14.518], [1.97, 3.516, 8.574], [2.559, 3.523, 10.075], [10.328, 1.296, 8.751], [8.047, 4.34, 6.371], [5.45, 2.705, 9.327], [7.188, 3.207, 7.093], [5.518, 9.542, 6.064], [3.984, 2.75, 20.607], [0.483, 1.28, 22.0], [2.242, 7.94, 17.085], [7.479, 2.75, 20.611], [5.728, 5.237, 22.377], [5.734, 7.679, 22.428], [3.963, 3.414, 17.234], [5.735, 10.487, 22.373], [10.645, 10.113, 13.699], [5.723, 1.24, 18.284], [9.239, 9.416, 18.889], [5.265, 1.439, 15.409], [3.514, 0.957, 16.369], [0.438, 5.348, 18.192], [0.48, 5.278, 20.42], [0.478, 8.001, 20.614], [0.488, 10.529, 20.416], [10.734, 8.738, 17.11], [2.236, 10.484, 22.371], [6.129, 8.279, 16.472], [3.981, 5.279, 20.421], [3.831, 5.107, 18.303], [0.481, 2.753, 20.614], [7.622, 5.26, 18.286], [1.022, 6.225, 16.241], [3.981, 7.999, 20.617], [9.229, 5.238, 22.375], [7.964, 8.765, 17.012], [7.486, 7.997, 20.608], [2.161, 10.688, 14.69], [7.037, 4.426, 15.312], [2.228, 9.292, 18.653], [2.235, 2.426, 22.423], [3.984, 1.28, 21.998], [4.14, 10.489, 18.253], [9.227, 7.682, 22.435], [10.717, 3.525, 17.005], [7.856, 3.702, 16.96], [9.264, 4.083, 18.847], [3.987, 10.524, 20.416], [7.482, 6.531, 22.004], [9.23, 3.868, 20.902], [5.751, 4.676, 18.781], [6.196, 10.376, 16.227], [3.655, 5.838, 16.348], [6.431, 8.085, 14.539], [7.48, 1.282, 22.002], [9.231, 9.117, 20.899], [4.156, 8.679, 17.007], [2.229, 5.234, 22.376], [9.235, 10.49, 22.368], [5.854, 9.204, 18.74], [2.107, 2.547, 17.186], [2.231, 9.115, 20.899], [6.732, 6.117, 16.566], [5.172, 3.585, 15.073], [2.098, 4.023, 18.744], [5.729, 2.431, 22.43], [5.73, 3.87, 20.902], [5.734, 9.116, 20.901], [2.225, 7.676, 22.429], [7.482, 10.527, 20.419], [0.477, 6.53, 22.005], [7.426, 10.592, 18.204], [9.147, 1.344, 17.934], [2.232, 3.868, 20.9], [3.978, 6.529, 22.007], [1.006, 0.918, 16.264], [9.229, 2.43, 22.429], [7.482, 5.275, 20.42], [0.426, 10.541, 18.191], [2.153, 1.25, 18.633], [9.435, 5.672, 13.571], [9.364, 2.055, 13.445], [4.188, 0.633, 13.933], [2.789, 9.56, 12.426], [0.285, 5.202, 12.966], [4.092, 10.374, 12.56], [2.196, 6.497, 18.523], [10.398, 8.251, 14.872], [2.085, 8.807, 15.204], [9.262, 2.948, 17.625], [9.283, 8.228, 17.788], [3.924, 4.151, 15.798], [2.385, 3.956, 15.35], [0.3, 3.5, 14.609], [2.243, 5.432, 15.77], [5.819, 5.582, 10.998]]}, "run_times": ["melt and quench of 2 cells with the learned potential PET-MAD, 64 runs (160 atoms): 3,147 to 11,234 s each on 4 vCPUs (AMD EPYC, Intel Xeon).", "r²SCAN relaxation, 128 runs (160 atoms): 100 to 1,109 s each on 16 vCPUs (AMD EPYC, Intel Xeon).", "HSE06 single point, 4 runs (160 atoms): 388 to 697 s each on 16 vCPUs (AMD EPYC, Intel Xeon)."]}